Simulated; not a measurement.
{"formula": "Ba3Sr4O7", "space_group": "Immm", "property": "point defect", "of": {"defect": "Li on Sr's site", "site": ["Sr", "4i", 0, 0, 0.2852]}, "method": {"name": "HSE06 supercell at one k-point, with the atoms held where r²SCAN left them after a search in PBEsol, and corrected for its size", "program": "VASP 6.6.1, with our DFT code for the band gap and the permittivities, and pydefect 0.10.1 for the correction", "known_error": "Only two deep acceptors' levels were checked, which were 0.06 and 0.13 eV deeper than measured."}, "notes": ["Charges from +1 to −1 were calculated, in a supercell of 84 atoms whose images lie 11.3 Å apart. There, at one mean-value k-point, away from Γ, VASP relaxed eleven defect structures with PBEsol, and then, with r²SCAN, the best at each charge that the defect held. A relaxation stops, often at its first step in the second functional, once it is predicted to gain under 4 meV more in the first or 8 meV in the second, and that gain is counted. One that runs out of steps may have up to 50 meV left. The size correction (after Kumagai and Oba) uses a static permittivity of 28 to 43 by axis. Of two sites it is on the one that is lowest at a charge of −1, by 0.02 eV in PBEsol. Its other charges were started only there, and on another site its levels may differ.", "This Li has no valence electron left to give once the defect's charge is −1, so at +1 the further holes are on the host's atoms. Only the nearest neighbours are listed, so longer bonds may be left out.", "The remaining notes are on the crystal's structure and ground state.", "The gap in r²SCAN is typically 20 to 30% too narrow, by our tests."], "caution": "Some of these results are doubtful; see the notes after them.", "structure": {"cell": {"a": 3.763, "b": 5.336, "c": 26.466}, "sites": [["Ba", "2a", 0, 0, 0], ["Ba", "4i", 0, 0, 0.1451], ["Sr", "4i", 0, 0, 0.2852], ["Sr", "4i", 0, 0, 0.4282], ["O", "2d", 0.5, 0, 0.5], ["O", "4j", 0.5, 0, 0.0735], ["O", "4j", 0.5, 0, 0.2221], ["O", "4j", 0.5, 0, 0.3597]], "relaxed_in": "r²SCAN", "starting_structure": "a calculated one from the Materials Project"}, "values": {"host_band_gap_eV": 3.86, "stable_charges": null, "transition_levels": [{"charges": "+1/0", "above_valence_band_eV": null, "below_conduction_band_eV": null}, {"charges": "0/-1", "above_valence_band_eV": null, "below_conduction_band_eV": null}]}, "ground_state": {"method": "r²SCAN", "program": "our DFT code", "energy_above_hull_meV_per_atom": 36, "magnetic_order": "none"}, "notes_on_the_results": {"notes": ["VASP then ran HSE06 on three of the defect's structures and on the perfect cell, with the atoms held. Those are the states that were stable in r²SCAN or might become so, and the hybrid hasn't tested any other charge. The valence-band top is the perfect cell's highest level, moved by r²SCAN's step from its k-point to the true top, and the gap of 3.9 eV is HSE06's by our DFT code.", "The study in r²SCAN has these doubts. A hole traps itself beside it by 0.49 eV, and in the perfect crystal by 0.36 eV, so the defect hardly binds it, and the energy and levels at a charge of 0 aren't counted. The hybrid ran only on its structures, so a level beside a charge of 0 isn't settled here either.", "As the Fermi level rises through the gap, the defect's charge seems to go from +1 to 0, then −1. (+1/0) isn't settled: at a charge of 0, the study in r²SCAN, with self-interaction taken out, traps its hole, and the hybrid binds it less than that study does, and by under 0.6 eV if at all, on a structure from that study. The charge of +1 may not be stable at all, since the state at a charge of 0 may lie lower. (0/−1) isn't settled: at a charge of 0, the study in r²SCAN, with self-interaction taken out, traps its hole, and the hybrid binds it less than that study does, and by under 0.6 eV if at all, on a structure from that study. Whatever that state's energy, the charges +1 and −1 cross 0.17 eV above the valence-band top and 3.69 eV below the conduction-band bottom, so the acceptor level is at least that deep.", "Counting from the valence-band top, the study from r²SCAN's energies, in the same gap, has (0/−1) at 0.49 eV. That study's energy at a charge of 0 isn't plain r²SCAN's, whose self-interaction tends to spread a carrier. The trapped hole's energy is taken from its orbital, as calculated in the same structure without that carrier. Not all of that study's levels are settled.", "At a charge of −1, it has 2 O at 2.00 Å, where Sr had 6 O at 2.52 to 2.73 Å (of which 4 O are now 2.89 to 3.51 Å away), and lies 0.7 Å off the site. At a charge of +1, it has 3 O at 1.87 to 2.72 Å, where Sr had 6 O at 2.52 to 2.73 Å (of which 3 O are now 3.06 to 3.17 Å away), and lies 0.8 Å off the site, and one O atom has moved 2.7 Å off its site, and two O have formed a bond of 1.49 Å.", "At a charge of +1, HSE06 leaves a force of 0.8 eV/Å, net of any in the perfect cell, on an atom, so that state might gain up to some tenths of an eV by relaxing. With self-interaction taken out, the study in r²SCAN traps a hole 0.49 eV from the valence-band top, at a charge of 0. Methods can differ by half an eV or more on such a carrier, even on one structure.", "These further numbers aren't settled. A state at a charge of 0 isn't counted, since a carrier is bound less than in r²SCAN with its self-interaction taken out. If it is counted, then by HSE06's own states, at +1, 0 and −1, (+1/0) lies 0.15 eV above the valence-band top, and (0/−1) lies 0.18 eV above the valence-band top.", "No starting structure put a second hole into the first one's distortion, so a state with two may lie lower than any here, which would deepen its level or add one.", "HSE06 often makes so wide a gap too narrow, by a few tenths of an eV or, in the widest, by over 2 eV, so levels may lie further from one edge or both than is given, and one just inside the true gap may be missed."]}, "run_times": {"this_property": ["Our DFT code, r²SCAN single point (14 atoms, 48 k-points): 7 s on 4 vCPUs (Intel Xeon 6975P-C).", "Our DFT code, HSE06 single point with band energies (14 atoms, 49 k-points, bands at 3 k-points): 86 s on 16 vCPUs (AMD EPYC).", "Our DFT code, r²SCAN single point with band energies (14 atoms, 120 k-points, bands at 4 k-points): 12 s on 4 vCPUs (Intel Xeon 6975P-C).", "Our DFT code, r²SCAN DFPT Γ-point phonons, permittivity and Born charges with their ground state (14 atoms, 49 k-points, further k-points of its own for the field's response): 91 s on 4 vCPUs (Intel Xeon 6975P-C).", "pydefect, finite-size charge corrections, 19 runs: 2 to 7 s each on 4 vCPUs, summing to 58 s.", "Its runs, timed or not, include those on the perfect crystal, and the semilocal search for the defect's structures."]}}